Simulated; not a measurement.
{"formula": "Pb2Sb2S5", "space_group": "Pnma", "property": "orbital make-up of the electronic states", "method": {"name": "r²SCAN+rVV10, with Löwdin's projections of the states", "program": "our DFT code", "known_error": "In our tests on 61 crystals, our DFT code and VASP agreed within 0.05 eV on a centre and 1 point on a share nine times in ten, but another choice of orbitals often changes a share by 10 to 60% of itself, and typically moves a centre by 0.1 eV, or by 0.3 for an early metal's d and 0.7 for a metal's p."}, "notes": ["Our DFT code projects the states on free atoms' orbitals, made orthogonal by Löwdin's method, and our own script averages over energy, so counts and shares are approximate.", "A shell's centre is the mean energy of the middle 80% of its filled states, over all its element's atoms, and its marks are the means around their 10% and 90% points. Its count includes its share of the bonds, so a formally empty shell has one too.", "Energies are from the valence-band top, and states are counted down to −17 eV. A shell may have gaps between its marks, so its centre is a mean and needn't be a level. Weight in a distant band can pull a mark far out, and the centre too.", "The shares of the highest filled and the lowest empty state are means over any states that are degenerate with them. Those within 0.3 eV can differ, since a flatter band nearby can outweigh that state.", "The rest of the states lies in shells that aren't named, such as most elements' outer s, or in no orbital, as between the atoms.", "These states are calculated without spin–orbit coupling, which would split Pb 6p and Sb 5p.", "The remaining notes are on the crystal's structure and ground state.", "With spin–orbit coupling a gap in r²SCAN+rVV10 is usually too narrow, so it needn't be nearer the real one than the gap without."], "caution": "The crystal's structure or ground state is in some doubt; see the notes after the results.", "values": {"filled_shells": {"Pb 6s": {"electrons_per_atom": 1.9, "centre_eV": -6.78, "lower_mark_eV": -9.5, "upper_mark_eV": -1.1}, "Pb 6p": {"electrons_per_atom": 1.5, "centre_eV": null, "lower_mark_eV": null, "upper_mark_eV": -1.2}, "Sb 5s": {"electrons_per_atom": 1.8, "centre_eV": -8.27, "lower_mark_eV": -13.5, "upper_mark_eV": -1.3}, "Sb 5p": {"electrons_per_atom": 2.4, "centre_eV": null, "lower_mark_eV": null, "upper_mark_eV": -1.4}, "S 3p": {"electrons_per_atom": 4.6, "centre_eV": -2.38, "lower_mark_eV": -5.9, "upper_mark_eV": -0.6}}, "shares_within_0.3_eV_of_the_valence_band_top_percent": {"S 3p": 74, "Sb 5s": 10, "Sb 5p": 6, "Pb 6s": 6, "Pb 6p": 2, "the rest": 2}, "shares_within_0.3_eV_of_the_conduction_band_bottom_percent": {"Sb 5p": 55, "S 3p": 17, "Pb 6p": 10, "Sb 5s": 1, "Pb 6s": 1, "the rest": 16}, "shares_of_the_highest_filled_state_percent": {"S 3p": 72, "Sb 5s": 10, "Pb 6s": 8, "Sb 5p": 6, "Pb 6p": 1, "the rest": 2}, "shares_of_the_lowest_empty_state_percent": {"Sb 5p": 57, "S 3p": 13, "Pb 6p": 11, "Sb 5s": 1, "Pb 6s": 1, "the rest": 17}}, "structure": {"cell": {"a": 19.929, "b": 3.984, "c": 11.377}, "sites": [["Pb", "4c", 0.0958, 0.25, -0.0055], ["Pb", "4c", 0.2082, 0.25, 0.327], ["Sb", "4c", 0.3687, 0.25, 0.1158], ["Sb", "4c", 0.4718, 0.25, 0.7939], ["S", "4c", 0.0778, 0.25, 0.4281], ["S", "4c", 0.1691, 0.25, 0.744], ["S", "4c", 0.2659, 0.25, 0.0039], ["S", "4c", 0.3686, 0.25, 0.6801], ["S", "4c", 0.4807, 0.25, 0.3639]], "relaxed_in": "r²SCAN+rVV10", "starting_structure": "a calculated one from the Materials Project"}, "ground_state": {"method": "r²SCAN+rVV10", "program": "our DFT code", "energy_above_hull_meV_per_atom": 8, "magnetic_order": "none"}, "notes_on_the_results": {"notes": ["Part of Pb 6p lies far down, among the s bands, which pull its lower mark down to −12.9 eV, and can pull its centre too, which comes out at −4.13 eV, so neither is given as a value.", "Part of Sb 5p lies far down, among the s bands, which pull its lower mark down to −12.1 eV, and can pull its centre too, which comes out at −4.36 eV, so neither is given as a value.", "The remaining notes are on the crystal's structure and ground state.", "The ground state's band edges weren't searched for again with spin–orbit coupling, so its gap with that may be too wide.", "Spin–orbit coupling narrows the gap in r²SCAN+rVV10 little, if at all. In our tests on such compounds of Pb, Bi or Po, that gap was typically 20 to 30% narrower than HSE06's, which may itself be too wide."]}, "run_times": {"this_property": ["Our DFT code, r²SCAN+rVV10 single point with density of states (36 atoms, 63 k-points, 210-point k-mesh for the density of states): 1.7 min on 16 vCPUs (AMD EPYC)."]}}